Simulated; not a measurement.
{"series": "CH2CHCHN(CH2)CH2* → CH2NCH2* + CH2CHCH* on NiSi₂(111)", "what_changes": "the layer that covers the face", "about": "These values are gathered from the members' own records, and the series may have further members that aren't given here. A pair of members is compared in the methods that have both. The methods disagree on it if two put it in opposite orders, each by more than any stated margin, and it's otherwise too close to tell if one is within that margin. Signs are counted likewise. A percentage is null where the mean size is within the margin. Agreement between methods doesn't show that they're right.", "quantities": [{"quantity": "the top above the reactants, in eV", "methods_and_checks": ["Plane-wave PAW DFT. rev-vdW-DF2 made the structures and vibrations, from starts that learned potentials proposed, and r²SCAN+rVV10, optB88-vdW and RPBE are single points on those structures. optB88-vdW is close kin to rev-vdW-DF2, so their agreement shows little. RPBE has no dispersion, so it binds large fragments too weakly, to the slab and to each other. A star marks what is adsorbed. Energies are electronic, with no zero-point energy unless they say so. PET-MAD ran with D3 dispersion. A covered cell keeps its whole layer, and no barrier to getting through that is counted. Against 15 barriers of small molecules on Ru, Rh, Ir and NiAl, derived from measurements (three are those of functionals that match molecular beams, one of them RPBE), the mean absolute error was 0.41 eV (46% of the mean size) in rev-vdW-DF2, 0.50 (55%) in r²SCAN+rVV10, 0.35 (39%) in optB88-vdW and 0.16 (18%) in RPBE. On average rev-vdW-DF2 put the 7 from the gas 0.56 eV (77%) too low, the 5 splittings on the surface 0.29 eV (31%) too low and the 3 recombinations 0.28 eV (22%) too high. In rev-vdW-DF2, 29 differences between them of over 0.2 eV (0.87 on average) were 58% off, and 86% had the right sign. So rev-vdW-DF2 missed our pass mark (0.2 eV and 25%, with differences under 50% off and 85% right in sign). RPBE met it. Trends between faces are barely tested. No measured case had a halogen, a precursor or a large ligand, or was on Mo or a silicide. That check is of clean faces. Among spectators only two values were checked, water's binding among O on Ru and CO's barrier to burning among O on Rh (with 0.44 of a layer, against the measured 0.5), and the mean absolute error was 0.18 eV (20% of the mean size) in rev-vdW-DF2, 0.33 (37%) in r²SCAN+rVV10, 0.18 (21%) in optB88-vdW and 0.27 (30%) in RPBE. These are too few for a pass."], "members": [{"member": "none", "rev-vdW-DF2": 1.41, "r²SCAN+rVV10": 1.51, "optB88-vdW": 1.39, "RPBE": 1.33}, {"member": "O*, 9 in the cell, or 7.8 a nm²", "note": "Its own record lists doubts.", "rev-vdW-DF2": 1.56, "r²SCAN+rVV10": 1.53, "optB88-vdW": 1.57, "RPBE": 1.72}], "agreement": {"margin": 0.05, "all methods but RPBE": {"on_each_member's_sign": {"agree": 2, "disagree": 0}, "on_each_pair's_order": {"agree": 0, "disagree": 0, "too_close_to_tell": 1}}, "all methods": {"on_each_member's_sign": {"agree": 2, "disagree": 0}, "on_each_pair's_order": {"agree": 0, "disagree": 0, "too_close_to_tell": 1}}, "r²SCAN+rVV10 against rev-vdW-DF2": {"on_each_member's_sign": {"agree": 2, "disagree": 0}, "on_each_pair's_order": {"agree": 0, "disagree": 0, "too_close_to_tell": 1}, "mean_difference": 0.035, "mean_absolute_difference_as_percent_of_the_mean_size": 4.4, "mean_absolute_difference_in_changes_between_members_as_percent_of_their_mean_size": 86.7}, "optB88-vdW against rev-vdW-DF2": {"on_each_member's_sign": {"agree": 2, "disagree": 0}, "on_each_pair's_order": {"agree": 1, "disagree": 0}, "mean_difference": -0.005, "mean_absolute_difference_as_percent_of_the_mean_size": 1.0, "mean_absolute_difference_in_changes_between_members_as_percent_of_their_mean_size": 20.0}, "RPBE against rev-vdW-DF2": {"on_each_member's_sign": {"agree": 2, "disagree": 0}, "on_each_pair's_order": {"agree": 1, "disagree": 0}, "mean_difference": 0.04, "mean_absolute_difference_as_percent_of_the_mean_size": 8.1, "mean_absolute_difference_in_changes_between_members_as_percent_of_their_mean_size": 160.0}}}]}